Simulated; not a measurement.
{"fragment": "RhCl(CO)2", "formula": "RhC2O2Cl", "covered_by": "O*, 8 in the cell, or 7.5 a nm²", "face": "Rh(211)", "about": "Part of a network of reactions for the thermal atomic layer deposition of Rh on itself. The slab was cut from the crystal at rev-vdW-DF2's lattice (a = 3.811 Å), and is 8.4 Å thick, with its lowest 50% of atoms held. It has (111) terraces three atoms wide, between (100) steps. In rev-vdW-DF2's tests of this slab with Cl, CO and an adatom, a finer k-mesh than the energies' moved an energy of adsorption by up to 0.02 eV (1.3%), a wider cell (where the site was the same) by 0.006 eV (0.4%), and more held layers by 0.03 eV (1.7%), where the percentages are of those energies' mean size. The clean slab has no moment in rev-vdW-DF2, but r²SCAN+rVV10 has a magnetic state that is 2 meV an atom lower, which isn't used.", "method": "Plane-wave PAW DFT in our DFT code. rev-vdW-DF2 made the structures and vibrations, from starts that learned potentials proposed, and r²SCAN+rVV10, optB88-vdW and RPBE are single points on those structures. optB88-vdW is close kin to rev-vdW-DF2, so their agreement shows little. RPBE has no dispersion, so it binds large fragments too weakly, to the slab and to each other. A star marks what is adsorbed. Energies are electronic, with no zero-point energy unless they say so. PET-MAD ran with D3 dispersion. The slab is Rh72, with its lowest 36 atoms held, in a cell of 1.07 nm² by 27.5 Å, with a dipole correction. Its k-mesh is 2×2 shifted for structures and 3×3 for energies, which are extrapolated from a Gaussian smearing of 0.2 eV. Each energy had a search for lower electronic states. rev-vdW-DF2's also tested for a magnet, and the other methods have spin only where it found one. In a bond or a structure the slab's atoms are marked (s) and the layer's (l), and z is from the slab's highest atom under the layer alone. Atoms count as bonded within 1.22 times the sum of their covalent radii plus 0.1 Å, and hollows of different stacking aren't told apart. Wavenumbers are with the slab held still, so by the reduced mass the stretch of a bond to one of its atoms is too low, by up to about half where that atom is much the lighter. The layer is held still too, so the stretch of a heavy atom's bond to one of its light atoms can be several times too low. The layer's copies are spectators, and whatever the equation names is added to them. Every structure has that same count, which stay whole on the slab but are arranged anew, and its energy is taken against the layer alone, as its own search arranged it, which needn't be the lowest way. What is added can squeeze the spectators into the rest of a small cell, which can cost more than on a wide face at this coverage. Only a metal atom that is added, bare or in a complex, may bond to spectators, and not if one of its ligands is their like. Any other bond to one counts as another species, and so as another step. Whether such a layer would form, or last at a process's temperature, isn't tested here.", "the_layer_alone_in_rev-vdW-DF2": {"copies_by_their_bonds": {"O to 3 Rh": 8}}, "known_errors": ["Against 9 binding energies of H, O and small molecules on Ru, Rh and Ir, derived from measurements, the mean absolute error was 0.33 eV (29% of the mean size) in rev-vdW-DF2, 0.49 (43%) in r²SCAN+rVV10, 0.33 (29%) in optB88-vdW and 0.29 (25%) in RPBE. In rev-vdW-DF2, all of them were too strong. RPBE's error is mostly that of NH₃ and two alkanes, which it binds too weakly or not at all. In rev-vdW-DF2, 7 differences between them of over 0.2 eV (0.61 on average) were 25% off, and 100% had the right sign. So rev-vdW-DF2 missed our pass mark (0.2 eV and 25%, with differences under 50% off and 85% right in sign). Trends between faces are barely tested. No measured case had a halogen, a precursor or a large ligand, or was on Mo or a compound.", "In all 26 whole reactions that were checked against tabulated enthalpies (of metal halides, carbonyls and RuO₄), all four methods put the way from the gaseous precursor to the film too far uphill, by a mean 1.6 to 1.9 eV a molecule (47% to 57% of the mean size). Their spread doesn't show this error, and how it's shared among the steps is unknown.", "That check is of clean faces. Among spectators only two values were checked, water's binding among O on Ru and CO's barrier to burning among O on Rh (with 0.44 of a layer, against the measured 0.5), and the mean absolute error was 0.18 eV (20% of the mean size) in rev-vdW-DF2, 0.33 (37%) in r²SCAN+rVV10, 0.18 (21%) in optB88-vdW and 0.27 (30%) in RPBE. These are too few for a pass.", "A lower arrangement may exist. A fragment that is no step's reactant has seldom had such a start.", "Of 161 random states and tops on covered faces, a search twice as long from another seed found one lower by over 0.1 eV for 29 (18%), by 1.12 eV at most, and only a higher one for 25. It found one for 1 of the 2 that had none.", "In 14 random cases with no spin in the narrower cells, VASP's r²SCAN+rVV10 gave the saddles' heights over their two ends within 0.008 eV of this program's on average (1.0% of their mean size), and 0.04 eV at worst."], "search": "The learned potential PET-MAD relaxed 56 starts, and then 32 changes to the lowest. The starts brought the free molecule down onto the layer or into a hole in it, or took its poses from the clean face, so a lower form may lie behind a barrier. Another learned potential relaxed the lowest again. DFT relaxed 6 of the proposed structures.", "reaction": "RhCl(CO)2(g) → RhCl(CO)2*", "its_energy_eV": {"covered": {"rev-vdW-DF2": -2.85, "r²SCAN+rVV10": -3.3, "optB88-vdW": -2.74, "RPBE": -0.98, "range": "2.32 eV, 94% of their mean size (0.56 eV without RPBE)", "signs": "agree"}, "clean": {"rev-vdW-DF2": -4.38, "r²SCAN+rVV10": -4.92, "optB88-vdW": -4.29, "RPBE": -2.63}}, "rise_from_the_clean_face_eV": {"rev-vdW-DF2": 1.54, "r²SCAN+rVV10": 1.63, "optB88-vdW": 1.54, "RPBE": 1.66, "range": "0.12 eV, 8% of their mean size (0.09 eV without RPBE)", "signs": "agree"}, "entrance": "PET-MAD pressed the molecule through the layer onto the slab and lifted it off in several ways, and DFT relaxed only the highest point of the lowest one or two, with the height of its centre held and springs that keep its bonds from stretching far, which can raise it. A point whose layer then moved by over 0.8 Å is passed over, so the easiest way in may be lower. It lay 2.8 Å from the slab, and at -0.40 eV against the free molecule in rev-vdW-DF2. So no clear barrier over the gas was seen, but the potential may hide one further in.", "in_rev-vdW-DF2": {"bonded": "Rh to 4 Rh; C to 1 Rh (×2); Cl to 2 Rh; Rh to a spectator's O", "bonded_on_the_clean_face": "Rh to 5 Rh; C to 1 Rh (×2); Cl to 3 Rh", "bonds_to_the_slab_Å": {"Rh1–Rh(s)": [2.59, 2.73, 2.75, 2.8], "C2–Rh(s)": [1.96], "C4–Rh(s)": [2.0], "Cl6–Rh(s)": [2.41, 2.79]}, "own_bonds_Å": {"Rh1–C2": 2.02, "C2–O3": 1.17, "Rh1–C4": 2.02, "C4–O5": 1.17, "Rh1–Cl6": 2.48}, "bader_charge_e": -0.13, "bader_charges_e": {"Rh1": 0.57, "C2": 0.88, "O3": -1.04, "C4": 0.86, "O5": -1.04, "Cl6": -0.37}, "work_function_eV": {"the_layer_alone": 5.71, "with_it": 6.33}, "wavenumbers_cm-1": "60 80 99 118 140 164 205 215 233 237 377 377 398 426 436 466 1853 1868", "to_the_nearest_spectators_Å": ["Rh1–O(l) 2.08", "O3–O(l) 2.78", "O5–O(l) 2.89"], "structure_Å": "Rh1 0.00 0.00 0.85; C2 2.00 -0.01 1.14; O3 2.53 -0.30 2.14; C4 -0.13 1.98 1.23; O5 -0.27 2.57 2.23; Cl6 -2.28 -0.10 1.80; Rh(s) -0.24 -0.26 -1.72; Rh(s) 2.15 0.55 -0.73; Rh(s) 0.14 2.24 -0.73; Rh(s) -1.67 -2.02 -0.12; Rh(s) -3.72 -0.33 -0.12; O(l) -0.06 -2.08 1.03; O(l) 5.00 -0.33 0.86; O(l) -1.23 4.94 0.88"}, "doubts": ["Some of these results are doubtful; see the notes after them."], "notes_on_the_results": {"doubts": ["In rev-vdW-DF2 2 of 5 starts of RhCl(CO)2* on the clean face didn't stay as they were. The lowest of those became Rh(CO)2* + Cl*, 0.30 eV below the given state, which may be short-lived.", "On PET-MAD 28 of 112 starts of RhCl(CO)2* on the clean face broke up, so it may split as it lands. Its state is only the lowest that stayed whole."]}, "run_times": ["a search for a fragment's layers with the learned potential PET-MAD (97 atoms): 5,657 s on 16 vCPUs (AMD EPYC).", "anneals by molecular dynamics, and relaxations with a learned potential, and not DFT (80 atoms): 47 s on one shared H100.", "relaxations with a learned potential, and not DFT, 2 runs (80 to 86 atoms): 1 to 2 s each on one shared H100.", "rev-vdW-DF2 relaxation of a slab in our DFT code, 11 runs (80 to 86 atoms): 71 to 774 s each on 16 vCPUs (AMD EPYC, Intel Xeon).", "rev-vdW-DF2 single point on a slab in our DFT code, with a search for lower electronic states, 7 runs (80 to 86 atoms): 39 to 1,018 s each on 16 vCPUs (AMD EPYC, Intel Xeon).", "a search for a fragment's poses with the learned potential PET-MAD (78 atoms): 1,270 s on 16 vCPUs (AMD EPYC).", "a search for a fragment's poses among spectators with the learned potential PET-MAD (86 atoms): 883 s on 16 vCPUs (Intel Xeon).", "r²SCAN+rVV10 single point on a slab in our DFT code, with a search for lower electronic states, 4 runs (80 to 86 atoms): 299 to 598 s each on 16 vCPUs (AMD EPYC, Intel Xeon).", "optB88-vdW single point on a slab in our DFT code, with a search for lower electronic states, 4 runs (80 to 86 atoms): 64 to 142 s each on 16 vCPUs (AMD EPYC, Intel Xeon).", "RPBE single point on a slab in our DFT code, with a search for lower electronic states, 4 runs (80 to 86 atoms): 41 to 209 s each on 16 vCPUs (AMD EPYC, Intel Xeon).", "rev-vdW-DF2 force constants of an adsorbate by finite differences in our DFT code (86 atoms): 617 s on 16 vCPUs (AMD EPYC).", "rev-vdW-DF2 relaxation with a molecule's height held in our DFT code, with the learned potential PET-MAD choosing the steps, 2 runs (86 atoms): 239 to 415 s each on 16 vCPUs (AMD EPYC)."]}